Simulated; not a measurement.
{"material": "amorphous Si₀.₅Zr₀.₅O₁.₄₅N₀.₃₆ on InAs", "family": "amorphous insulators on silicon, germanium and other cubic channels", "design": {"channel": "InAs", "host": "Zr", "guest": "Si", "share": 0.5, "nitrogen": 0.2}, "what": "one periodic stack of amorphous Si₀.₅Zr₀.₅O₁.₄₅N₀.₃₆ and InAs(001), with two interfaces", "formula": "In48Zr30As40N24O96Si30", "method": "A stack is periodic, with two abrupt interfaces on InAs(001), and has no native oxide, interlayer, hydrogen or fixed charge. Both of the channel's faces end in In. The insulator has just enough extra anions to take the electrons of the faces' cut bonds. The insulator was melted and quenched between the faces by the learned potential PET-MAD, with every mass set to 25 u, under restraints that keep the channel whole, its back bonds free of anions, the anions apart and the film unpolarised. Then r²SCAN relaxed it for up to about eight steps at one k-point, with the channel's inner planes held, and lined up the two sides by the potentials at their atoms. The insulator's edges are medians over 6 cells of the glass alone, which PET-MAD quenched and r²SCAN relaxed. They are from PBE0 with 1/ε∞ of exact exchange, in one snapshot of PET-MAD's zero-point and 300 K vibrations. The channel's edges are HSE06's at r²SCAN's lattice, with the valence edge raised as spin–orbit coupling raises r²SCAN's. The code is our DFT code, but for the channel's lattice and spin–orbit shift and the glass's ε∞, which are VASP's.", "check_against_measurements": {"summary": "This method failed its check, against internal photoemission from one group on 12 channels and photoemission from seven groups on silicon. Between channels, a change in the insulator's conduction edge over the channel's valence edge was 0.68 eV off (root mean square), where 0.5 was allowed and predicting no change gives 0.70. A change of insulator was 0.69 eV off for electrons, against 0.64, and 0.87 for holes, against 0.92. Without silica, both were about twice as far off as predicting no change. Against internal photoemission, the conduction edges of insulators other than silica lay 0.5 eV too low on silicon, on average, and 0.5 eV too high on germanium. Barriers for holes were 0.7 eV too high on average, and Al₂O₃'s and HfO₂'s on silicon 0.9 to 2.3 eV too high. Nine of the alloy channels weren't compared, SiGe among them. The channel's gap, which the barrier for electrons subtracts, is unchecked, as are the density, the permittivity and the bonds.", "properties": {}}, "caveats": ["The potential feels no long-range field, and it sets where the ions near the interface end up, and so the interface's dipole. Melting eight pairs again in r²SCAN moved their mean barriers by up to 0.7 eV, and the standard errors leave that out.", "A stack has a gap if r²SCAN gives it over 0.3 eV at its one k-point. The others are averaged in, and the mean is unsound if they are the majority.", "By our own rule, a cell is partly crystallised if its cations' strongest Bragg peak is over half a perfect crystal's. Glassy ones have 0.15 to 0.4 of it, and some lie between.", "The hybrid's gaps of these glasses can miss those of real films by about 2 eV either way. Silica's is 9.9 eV against a measured 8.9 (Afanas'ev and Stesmans, 2000)."], "this_stack": {"electron_barrier_ev": 3.684, "hole_barrier_ev": 1.837, "r2scan_gap_at_one_k_point_ev": 1.078}, "mean_of_all_stacks": {"electron_barrier_ev": 3.682, "hole_barrier_ev": 1.838, "percent_with_a_gap": 80.0}, "partly_crystallised": false, "strongest_bragg_peak_of_the_cations": 0.205, "mean_atom_of_the_channel_faces": {"bonds_to_insulator_anions": 2.188, "bonds_to_insulator_cations": 0.188, "bonds_along_the_face": 0.0, "share_with_under_four_bonds": 0.062}, "largest_force_left_ev_angstrom": 0.108, "quench_ps": 13.8, "structure_from_learned_potential": {"lattice_angstrom": [[12.219, 0.0, 0.0], [0.0, 12.219, 0.0], [0.0, 0.0, 34.146]], "sites_fractional": [["In", 0.978, 0.0472, 0.4677], ["In", 0.2344, 0.2478, 0.4397], ["In", 0.0024, 0.5302, 0.4463], ["In", 0.1897, 0.7347, 0.4432], ["In", 0.5036, 0.0026, 0.4375], ["In", 0.7199, 0.2506, 0.4439], ["In", 0.4901, 0.5028, 0.4381], ["In", 0.7132, 0.7282, 0.4564], ["As", 0.1196, 0.3905, 0.4018], ["As", 0.3666, 0.1231, 0.4005], ["As", 0.1005, 0.8966, 0.4077], ["As", 0.3571, 0.6374, 0.4048], ["As", 0.6095, 0.3716, 0.3954], ["As", 0.8714, 0.1338, 0.4071], ["As", 0.622, 0.8583, 0.4002], ["As", 0.8599, 0.6374, 0.4046], ["In", 0.9997, 0.2513, 0.3591], ["In", 0.2385, 0.9888, 0.358], ["In", 0.9964, 0.7545, 0.3597], ["In", 0.2502, 0.5011, 0.3564], ["In", 0.4924, 0.2415, 0.354], ["In", 0.7515, 0.9969, 0.3602], ["In", 0.4942, 0.7461, 0.3558], ["In", 0.7514, 0.5022, 0.3581], ["As", 0.125, 0.125, 0.3131], ["As", 0.375, 0.375, 0.3131], ["As", 0.125, 0.625, 0.3131], ["As", 0.375, 0.875, 0.3131], ["As", 0.625, 0.125, 0.3131], ["As", 0.875, 0.375, 0.3131], ["As", 0.625, 0.625, 0.3131], ["As", 0.875, 0.875, 0.3131], ["In", 0.0, 0.0, 0.2684], ["In", 0.25, 0.25, 0.2684], ["In", 0.0, 0.5, 0.2684], ["In", 0.25, 0.75, 0.2684], ["In", 0.5, 0.0, 0.2684], ["In", 0.75, 0.25, 0.2684], ["In", 0.5, 0.5, 0.2684], ["In", 0.75, 0.75, 0.2684], ["As", 0.125, 0.375, 0.2236], ["As", 0.375, 0.125, 0.2236], ["As", 0.125, 0.875, 0.2236], ["As", 0.375, 0.625, 0.2236], ["As", 0.625, 0.375, 0.2236], ["As", 0.875, 0.125, 0.2236], ["As", 0.625, 0.875, 0.2236], ["As", 0.875, 0.625, 0.2236], ["In", 0.0, 0.25, 0.1789], ["In", 0.25, 0.0, 0.1789], ["In", 0.0, 0.75, 0.1789], ["In", 0.25, 0.5, 0.1789], ["In", 0.5, 0.25, 0.1789], ["In", 0.75, 0.0, 0.1789], ["In", 0.5, 0.75, 0.1789], ["In", 0.75, 0.5, 0.1789], ["As", 0.125, 0.125, 0.1342], ["As", 0.375, 0.375, 0.1342], ["As", 0.125, 0.625, 0.1342], ["As", 0.375, 0.875, 0.1342], ["As", 0.625, 0.125, 0.1342], ["As", 0.875, 0.375, 0.1342], ["As", 0.625, 0.625, 0.1342], ["As", 0.875, 0.875, 0.1342], ["In", 0.99, 0.009, 0.0887], ["In", 0.239, 0.2688, 0.0876], ["In", 0.9973, 0.5028, 0.0862], ["In", 0.2449, 0.7538, 0.0917], ["In", 0.4838, 0.0186, 0.0931], ["In", 0.7515, 0.2537, 0.0886], ["In", 0.5048, 0.4959, 0.0905], ["In", 0.7546, 0.7473, 0.0899], ["As", 0.1368, 0.4022, 0.0344], ["As", 0.3726, 0.1474, 0.0455], ["As", 0.1301, 0.888, 0.0482], ["As", 0.3761, 0.6275, 0.0495], ["As", 0.6322, 0.3861, 0.0419], ["As", 0.8787, 0.1427, 0.0397], ["As", 0.6173, 0.8886, 0.0581], ["As", 0.8778, 0.6325, 0.0402], ["In", 0.0333, 0.2542, 0.9915], ["In", 0.247, 0.0216, 0.0024], ["In", 0.0479, 0.7392, 0.0033], ["In", 0.2776, 0.5431, 0.9891], ["In", 0.5228, 0.2371, 0.0001], ["In", 0.7339, 0.0078, 0.0112], ["In", 0.4715, 0.789, 0.015], ["In", 0.716, 0.5449, 0.9938], ["O", 0.0335, 0.488, 0.68], ["O", 0.3838, 0.3992, 0.7427], ["Zr", 0.3806, 0.3567, 0.5361], ["O", 0.3322, 0.7553, 0.6277], ["N", 0.1203, 0.1146, 0.9767], ["Si", 0.2632, 0.4033, 0.7233], ["O", 0.0643, 0.5699, 0.5529], ["O", 0.6479, 0.0987, 0.4609], ["N", 0.383, 0.5038, 0.9377], ["Si", 0.5239, 0.5098, 0.8483], ["O", 0.334, 0.8715, 0.8767], ["N", 0.6934, 0.7545, 0.5174], ["O", 0.926, 0.8155, 0.6366], ["Si", 0.8728, 0.3663, 0.8342], ["Zr", 0.9789, 0.0426, 0.7239], ["O", 0.5342, 0.653, 0.6678], ["Si", 0.4906, 0.071, 0.8741], ["Zr", 0.3554, 0.0723, 0.6082], ["O", 0.5385, 0.4191, 0.8836], ["O", 0.3884, 0.0768, 0.8447], ["Zr", 0.1414, 0.188, 0.5242], ["O", 0.9924, 0.7318, 0.9475], ["O", 0.9626, 0.8341, 0.802], ["O", 0.4955, 0.1817, 0.6153], ["Zr", 0.7495, 0.588, 0.8944], ["Si", 0.9175, 0.4333, 0.9228], ["Si", 0.768, 0.2535, 0.5982], ["Si", 0.231, 0.616, 0.7568], ["Zr", 0.5411, 0.9097, 0.6696], ["Si", 0.2812, 0.873, 0.639], ["O", 0.5718, 0.175, 0.87], ["Zr", 0.2105, 0.2784, 0.6243], ["O", 0.8209, 0.9469, 0.7451], ["Si", 0.6849, 0.9073, 0.8564], ["O", 0.9209, 0.4352, 0.4843], ["O", 0.9663, 0.1876, 0.5173], ["N", 0.4383, 0.6073, 0.8634], ["Si", 0.9739, 0.1177, 0.6251], ["Zr", 0.8882, 0.7827, 0.7548], ["N", 0.0943, 0.6432, 0.4788], ["Si", 0.5591, 0.0968, 0.7247], ["O", 0.9471, 0.9877, 0.941], ["O", 0.5745, 0.0682, 0.9845], ["O", 0.9593, 0.0339, 0.8322], ["O", 0.4753, 0.8158, 0.7237], ["Zr", 0.1079, 0.933, 0.5577], ["N", 0.412, 0.8164, 0.8052], ["N", 0.356, 0.3513, 0.5957], ["O", 0.7287, 0.5823, 0.728], ["O", 0.8313, 0.3815, 0.712], ["Si", 0.7056, 0.9239, 0.7669], ["O", 0.1335, 0.0884, 0.7262], ["O", 0.5811, 0.8821, 0.9468], ["Zr", 0.0433, 0.8017, 0.6742], ["Zr", 0.7111, 0.4866, 0.6022], ["N", 0.9055, 0.1623, 0.7637], ["O", 0.8975, 0.2304, 0.8416], ["N", 0.808, 0.5732, 0.6408], ["O", 0.5009, 0.4309, 0.4968], ["N", 0.7859, 0.9472, 0.8861], ["Si", 0.96, 0.151, 0.8082], ["O", 0.7098, 0.9991, 0.5329], ["N", 0.6295, 0.2197, 0.7279], ["O", 0.7322, 0.7303, 0.9272], ["O", 0.1846, 0.03, 0.524], ["Zr", 0.4724, 0.7808, 0.8591], ["O", 0.2816, 0.1513, 0.6544], ["Si", 0.6755, 0.7976, 0.9623], ["O", 0.9512, 0.0695, 0.6692], ["Si", 0.6783, 0.9903, 0.4874], ["Zr", 0.3058, 0.949, 0.8223], ["N", 0.6672, 0.5244, 0.541], ["O", 0.4204, 0.7274, 0.9236], ["O", 0.1165, 0.152, 0.4652], ["O", 0.176, 0.3585, 0.7574], ["O", 0.1036, 0.6009, 0.7682], ["O", 0.6845, 0.8048, 0.68], ["O", 0.9346, 0.6906, 0.708], ["O", 0.8807, 0.6661, 0.8832], ["O", 0.2393, 0.5372, 0.7171], ["O", 0.4258, 0.1075, 0.7253], ["O", 0.5396, 0.8379, 0.6162], ["O", 0.2739, 0.2736, 0.5001], ["N", 0.8846, 0.6119, 0.7885], ["O", 0.93, 0.7232, 0.5299], ["Zr", 0.6548, 0.2794, 0.9012], ["Zr", 0.0579, 0.6612, 0.8943], ["O", 0.1664, 0.939, 0.9374], ["O", 0.2621, 0.4797, 0.5374], ["Si", 0.4979, 0.9833, 0.9579], ["O", 0.134, 0.7767, 0.5422], ["O", 0.6504, 0.557, 0.8411], ["N", 0.8349, 0.4168, 0.8792], ["O", 0.151, 0.4438, 0.606], ["N", 0.0009, 0.4185, 0.809], ["Zr", 0.1721, 0.5351, 0.6557], ["O", 0.5192, 0.5818, 0.7552], ["O", 0.6705, 0.6583, 0.5945], ["Zr", 0.5965, 0.8825, 0.5606], ["O", 0.5036, 0.03, 0.5696], ["O", 0.9757, 0.9462, 0.5165], ["Zr", 0.7753, 0.7542, 0.6316], ["Si", 0.365, 0.6127, 0.9061], ["O", 0.558, 0.9573, 0.8646], ["Si", 0.5117, 0.446, 0.9325], ["O", 0.0855, 0.2089, 0.8057], ["Zr", 0.8813, 0.5328, 0.6907], ["O", 0.1472, 0.9377, 0.8229], ["O", 0.782, 0.9172, 0.4714], ["N", 0.7497, 0.8585, 0.5851], ["O", 0.4571, 0.055, 0.9203], ["Si", 0.0104, 0.5671, 0.8014], ["O", 0.6415, 0.5522, 0.4633], ["O", 0.4875, 0.4411, 0.8099], ["O", 0.2515, 0.9362, 0.5963], ["O", 0.2353, 0.3615, 0.6804], ["O", 0.5123, 0.7106, 0.5551], ["Zr", 0.5771, 0.2408, 0.6662], ["N", 0.7763, 0.3817, 0.7984], ["O", 0.9432, 0.3247, 0.9472], ["O", 0.2364, 0.657, 0.902], ["Si", 0.1458, 0.4675, 0.5583], ["Zr", 0.8847, 0.0844, 0.8928], ["N", 0.017, 0.8379, 0.8788], ["N", 0.1856, 0.9013, 0.6733], ["O", 0.7122, 0.3482, 0.4937], ["O", 0.6141, 0.5318, 0.9392], ["Zr", 0.8339, 0.8569, 0.5326], ["O", 0.0586, 0.2197, 0.6264], ["O", 0.6241, 0.7084, 0.9924], ["O", 0.24, 0.1734, 0.5776], ["Si", 0.43, 0.4963, 0.7718], ["O", 0.0073, 0.8798, 0.7267], ["O", 0.5558, 0.9318, 0.4903], ["Si", 0.0554, 0.6803, 0.5253], ["O", 0.2777, 0.7341, 0.7459], ["O", 0.3498, 0.5402, 0.6377], ["N", 0.8167, 0.3659, 0.5759], ["O", 0.4883, 0.229, 0.5387], ["O", 0.0249, 0.508, 0.9149], ["N", 0.5503, 0.317, 0.9468], ["O", 0.0495, 0.1122, 0.8995], ["Zr", 0.2756, 0.036, 0.703], ["Zr", 0.9142, 0.3402, 0.5278], ["Si", 0.6367, 0.6575, 0.547], ["O", 0.2139, 0.7074, 0.977], ["Zr", 0.8846, 0.832, 0.9173], ["O", 0.7033, 0.788, 0.7617], ["O", 0.083, 0.3541, 0.5432], ["O", 0.677, 0.1847, 0.5734], ["Zr", 0.7784, 0.2756, 0.7483], ["Si", 0.3767, 0.8232, 0.7567], ["O", 0.7721, 0.1829, 0.9164], ["Zr", 0.6029, 0.689, 0.7168], ["O", 0.1283, 0.6823, 0.65], ["Si", 0.6384, 0.459, 0.4996], ["O", 0.3118, 0.9414, 0.7569], ["Zr", 0.2777, 0.8188, 0.9346], ["O", 0.3161, 0.5565, 0.7864], ["O", 0.5319, 0.496, 0.6072], ["Zr", 0.7381, 0.5428, 0.7854], ["O", 0.8543, 0.1637, 0.6124], ["O", 0.8236, 0.5128, 0.9445], ["O", 0.4732, 0.3645, 0.6647], ["N", 0.5904, 0.0639, 0.6762], ["Zr", 0.4669, 0.67, 0.6158], ["N", 0.3848, 0.9139, 0.9771], ["O", 0.6954, 0.3136, 0.6341], ["O", 0.7792, 0.8725, 0.976], ["O", 0.6417, 0.78, 0.8567], ["Si", 0.0759, 0.0398, 0.9382], ["Si", 0.4255, 0.432, 0.627], ["O", 0.0674, 0.6113, 0.8401], ["Si", 0.0238, 0.9028, 0.8358], ["O", 0.0198, 0.025, 0.5956], ["Si", 0.0873, 0.3305, 0.7893], ["Si", 0.5486, 0.1583, 0.5714], ["N", 0.3832, 0.9614, 0.655], ["O", 0.7163, 0.95, 0.813], ["O", 0.6012, 0.9939, 0.7521]]}, "structure_after_r2scan": {"lattice_angstrom": [[12.219, 0.0, 0.0], [0.0, 12.219, 0.0], [0.0, 0.0, 34.146]], "sites_fractional": [["In", 0.9752, 0.0361, 0.4713], ["In", 0.2337, 0.2388, 0.4414], ["In", 0.0062, 0.5213, 0.447], ["In", 0.1909, 0.7318, 0.4454], ["In", 0.5052, 0.9939, 0.4382], ["In", 0.7213, 0.2374, 0.4427], ["In", 0.4916, 0.4931, 0.439], ["In", 0.7139, 0.7172, 0.4569], ["As", 0.1228, 0.3837, 0.4021], ["As", 0.3681, 0.1169, 0.4014], ["As", 0.1003, 0.8921, 0.4084], ["As", 0.3594, 0.6321, 0.4065], ["As", 0.6107, 0.3643, 0.3953], ["As", 0.8756, 0.1238, 0.4077], ["As", 0.6241, 0.8516, 0.4001], ["As", 0.8616, 0.6307, 0.4056], ["In", 0.998, 0.2485, 0.3599], ["In", 0.2371, 0.9864, 0.3586], ["In", 0.9952, 0.7517, 0.3607], ["In", 0.2502, 0.5, 0.3572], ["In", 0.4891, 0.2381, 0.3542], ["In", 0.7507, 0.9948, 0.3608], ["In", 0.4916, 0.7429, 0.3564], ["In", 0.75, 0.5, 0.3588], ["As", 0.125, 0.125, 0.3131], ["As", 0.375, 0.375, 0.3131], ["As", 0.125, 0.625, 0.3131], ["As", 0.375, 0.875, 0.3131], ["As", 0.625, 0.125, 0.3131], ["As", 0.875, 0.375, 0.3131], ["As", 0.625, 0.625, 0.3131], ["As", 0.875, 0.875, 0.3131], ["In", 0.0, 0.0, 0.2684], ["In", 0.25, 0.25, 0.2684], ["In", 0.0, 0.5, 0.2684], ["In", 0.25, 0.75, 0.2684], ["In", 0.5, 0.0, 0.2684], ["In", 0.75, 0.25, 0.2684], ["In", 0.5, 0.5, 0.2684], ["In", 0.75, 0.75, 0.2684], ["As", 0.125, 0.375, 0.2236], ["As", 0.375, 0.125, 0.2236], ["As", 0.125, 0.875, 0.2236], ["As", 0.375, 0.625, 0.2236], ["As", 0.625, 0.375, 0.2236], ["As", 0.875, 0.125, 0.2236], ["As", 0.625, 0.875, 0.2236], ["As", 0.875, 0.625, 0.2236], ["In", 0.0, 0.25, 0.1789], ["In", 0.25, 0.0, 0.1789], ["In", 0.0, 0.75, 0.1789], ["In", 0.25, 0.5, 0.1789], ["In", 0.5, 0.25, 0.1789], ["In", 0.75, 0.0, 0.1789], ["In", 0.5, 0.75, 0.1789], ["In", 0.75, 0.5, 0.1789], ["As", 0.125, 0.125, 0.1342], ["As", 0.375, 0.375, 0.1342], ["As", 0.125, 0.625, 0.1342], ["As", 0.375, 0.875, 0.1342], ["As", 0.625, 0.125, 0.1342], ["As", 0.875, 0.375, 0.1342], ["As", 0.625, 0.625, 0.1342], ["As", 0.875, 0.875, 0.1342], ["In", 0.9927, 0.0059, 0.088], ["In", 0.2415, 0.266, 0.0867], ["In", 0.998, 0.5011, 0.0856], ["In", 0.2464, 0.7522, 0.0911], ["In", 0.4866, 0.0159, 0.0925], ["In", 0.7517, 0.2535, 0.0882], ["In", 0.5069, 0.494, 0.0899], ["In", 0.7571, 0.7446, 0.0891], ["As", 0.1385, 0.3989, 0.0342], ["As", 0.3766, 0.1446, 0.0445], ["As", 0.1338, 0.8861, 0.0468], ["As", 0.3781, 0.6257, 0.0487], ["As", 0.6344, 0.3847, 0.0409], ["As", 0.8804, 0.1406, 0.04], ["As", 0.6189, 0.8854, 0.0573], ["As", 0.8799, 0.6294, 0.039], ["In", 0.0336, 0.2486, 0.9916], ["In", 0.2541, 0.0162, 0.001], ["In", 0.0546, 0.7326, 0.0029], ["In", 0.2824, 0.5381, 0.9879], ["In", 0.5278, 0.2324, 0.9988], ["In", 0.7362, 0.0059, 0.0106], ["In", 0.4756, 0.7841, 0.013], ["In", 0.7185, 0.5415, 0.9915], ["O", 0.0388, 0.4685, 0.6799], ["O", 0.3881, 0.3776, 0.7435], ["Zr", 0.3867, 0.3371, 0.537], ["O", 0.3375, 0.7347, 0.6276], ["N", 0.1235, 0.1102, 0.9775], ["Si", 0.2679, 0.3828, 0.7236], ["O", 0.065, 0.5463, 0.5514], ["O", 0.6517, 0.0855, 0.4618], ["N", 0.3893, 0.4943, 0.9379], ["Si", 0.5298, 0.4979, 0.8477], ["O", 0.3407, 0.8612, 0.8758], ["N", 0.6933, 0.74, 0.5176], ["O", 0.9353, 0.7932, 0.634], ["Si", 0.8776, 0.3472, 0.8343], ["Zr", 0.9897, 0.0197, 0.7249], ["O", 0.5432, 0.6293, 0.6673], ["Si", 0.5022, 0.0613, 0.8725], ["Zr", 0.364, 0.0527, 0.6087], ["O", 0.545, 0.4092, 0.8834], ["O", 0.4007, 0.0626, 0.8425], ["Zr", 0.1463, 0.1674, 0.525], ["O", 0.9959, 0.7146, 0.948], ["O", 0.9709, 0.815, 0.8033], ["O", 0.5035, 0.1641, 0.6154], ["Zr", 0.7493, 0.59, 0.893], ["Si", 0.9146, 0.4221, 0.922], ["Si", 0.7752, 0.2356, 0.5985], ["Si", 0.2358, 0.5949, 0.7574], ["Zr", 0.5484, 0.8905, 0.6702], ["Si", 0.2871, 0.8526, 0.6386], ["O", 0.5825, 0.166, 0.8685], ["Zr", 0.2172, 0.2575, 0.625], ["O", 0.8309, 0.9247, 0.7459], ["Si", 0.6943, 0.892, 0.8571], ["O", 0.929, 0.4148, 0.4818], ["O", 0.9647, 0.1661, 0.5167], ["N", 0.4455, 0.5962, 0.8635], ["Si", 0.98, 0.1004, 0.6272], ["Zr", 0.8979, 0.7607, 0.7556], ["N", 0.097, 0.6345, 0.4794], ["Si", 0.568, 0.075, 0.7238], ["O", 0.957, 0.9763, 0.9405], ["O", 0.5774, 0.0627, 0.9836], ["O", 0.9692, 0.0153, 0.8334], ["O", 0.4813, 0.7923, 0.7237], ["Zr", 0.1119, 0.9142, 0.5597], ["N", 0.4218, 0.8007, 0.8054], ["N", 0.3624, 0.3309, 0.596], ["O", 0.7322, 0.557, 0.7281], ["O", 0.8377, 0.3587, 0.7119], ["Si", 0.714, 0.9005, 0.7667], ["O", 0.1431, 0.0668, 0.7273], ["O", 0.5896, 0.8768, 0.9461], ["Zr", 0.0493, 0.7821, 0.6736], ["Zr", 0.716, 0.4675, 0.6016], ["N", 0.9177, 0.1435, 0.7641], ["O", 0.9026, 0.2102, 0.8417], ["N", 0.8122, 0.5536, 0.6409], ["O", 0.5063, 0.4141, 0.4963], ["N", 0.7978, 0.9324, 0.8857], ["Si", 0.9695, 0.1313, 0.809], ["O", 0.7127, 0.9803, 0.5338], ["N", 0.6383, 0.1971, 0.727], ["O", 0.7448, 0.7241, 0.9296], ["O", 0.1845, 0.009, 0.5238], ["Zr", 0.4789, 0.7689, 0.8599], ["O", 0.2906, 0.1316, 0.6548], ["Si", 0.6839, 0.7942, 0.963], ["O", 0.9587, 0.0451, 0.6702], ["Si", 0.6814, 0.976, 0.4881], ["Zr", 0.315, 0.936, 0.8205], ["N", 0.6743, 0.5069, 0.5404], ["O", 0.4244, 0.7177, 0.9234], ["O", 0.1189, 0.1376, 0.4657], ["O", 0.1788, 0.3376, 0.757], ["O", 0.108, 0.5815, 0.7681], ["O", 0.691, 0.7835, 0.6798], ["O", 0.934, 0.6719, 0.7069], ["O", 0.8852, 0.6562, 0.882], ["O", 0.2451, 0.5169, 0.7176], ["O", 0.4348, 0.0832, 0.7251], ["O", 0.5452, 0.8166, 0.6164], ["O", 0.2797, 0.2501, 0.5014], ["N", 0.8914, 0.5907, 0.7881], ["O", 0.9297, 0.7012, 0.531], ["Zr", 0.6669, 0.2711, 0.9001], ["Zr", 0.0633, 0.6441, 0.8938], ["O", 0.1759, 0.9373, 0.9378], ["O", 0.262, 0.4537, 0.5363], ["Si", 0.5038, 0.9769, 0.9564], ["O", 0.1334, 0.7561, 0.5458], ["O", 0.6552, 0.5452, 0.8396], ["N", 0.8347, 0.3972, 0.8788], ["O", 0.1552, 0.4225, 0.6056], ["N", 0.0064, 0.3983, 0.8098], ["Zr", 0.1782, 0.514, 0.6556], ["O", 0.5189, 0.5625, 0.7542], ["O", 0.6765, 0.64, 0.5941], ["Zr", 0.6019, 0.8633, 0.5614], ["O", 0.5095, 0.012, 0.5701], ["O", 0.9786, 0.9267, 0.5183], ["Zr", 0.7832, 0.7335, 0.6319], ["Si", 0.3706, 0.6016, 0.9058], ["O", 0.5694, 0.9454, 0.8649], ["Si", 0.5193, 0.4385, 0.9317], ["O", 0.0944, 0.1896, 0.808], ["Zr", 0.886, 0.5116, 0.6907], ["O", 0.1559, 0.9218, 0.8222], ["O", 0.787, 0.9053, 0.4718], ["N", 0.7551, 0.8399, 0.5852], ["O", 0.4653, 0.0478, 0.9185], ["Si", 0.0164, 0.5456, 0.8017], ["O", 0.6451, 0.5395, 0.4632], ["O", 0.4925, 0.4251, 0.8104], ["O", 0.2586, 0.9174, 0.5959], ["O", 0.2413, 0.342, 0.6805], ["O", 0.515, 0.687, 0.5552], ["Zr", 0.5851, 0.2233, 0.6662], ["N", 0.7822, 0.3609, 0.7981], ["O", 0.9364, 0.3167, 0.9488], ["O", 0.2419, 0.6447, 0.9018], ["Si", 0.1459, 0.4438, 0.5579], ["Zr", 0.8912, 0.0739, 0.8924], ["N", 0.0325, 0.8213, 0.88], ["N", 0.1899, 0.8829, 0.6722], ["O", 0.7197, 0.3344, 0.4926], ["O", 0.6157, 0.5308, 0.9381], ["Zr", 0.8373, 0.8385, 0.5329], ["O", 0.0648, 0.2016, 0.6298], ["O", 0.6294, 0.705, 0.9924], ["O", 0.2443, 0.1524, 0.5782], ["Si", 0.4329, 0.4765, 0.7721], ["O", 0.0173, 0.8558, 0.7274], ["O", 0.5588, 0.9176, 0.4899], ["Si", 0.0564, 0.6619, 0.5267], ["O", 0.2844, 0.7129, 0.7474], ["O", 0.3554, 0.5195, 0.638], ["N", 0.8213, 0.347, 0.575], ["O", 0.4975, 0.2108, 0.5387], ["O", 0.0247, 0.4925, 0.9139], ["N", 0.5634, 0.3116, 0.9464], ["O", 0.0539, 0.1082, 0.9003], ["Zr", 0.2838, 0.0145, 0.7027], ["Zr", 0.9128, 0.32, 0.5254], ["Si", 0.6408, 0.6386, 0.5468], ["O", 0.2177, 0.7024, 0.9757], ["Zr", 0.8974, 0.8226, 0.9183], ["O", 0.7123, 0.7652, 0.7617], ["O", 0.0819, 0.3308, 0.5432], ["O", 0.6855, 0.1638, 0.5742], ["Zr", 0.7869, 0.2533, 0.7483], ["Si", 0.3844, 0.8013, 0.7571], ["O", 0.7758, 0.1665, 0.9165], ["Zr", 0.6092, 0.6662, 0.7164], ["O", 0.1367, 0.662, 0.6519], ["Si", 0.6434, 0.4438, 0.499], ["O", 0.3195, 0.9194, 0.7563], ["Zr", 0.2813, 0.8119, 0.9325], ["O", 0.3184, 0.5338, 0.7874], ["O", 0.5371, 0.4752, 0.6066], ["Zr", 0.7451, 0.5214, 0.7853], ["O", 0.8606, 0.1483, 0.6151], ["O", 0.8234, 0.5068, 0.9422], ["O", 0.4793, 0.3456, 0.6652], ["N", 0.5965, 0.044, 0.675], ["Zr", 0.473, 0.6505, 0.6159], ["N", 0.3904, 0.9078, 0.9751], ["O", 0.7021, 0.2976, 0.6338], ["O", 0.7861, 0.8695, 0.9775], ["O", 0.6514, 0.7637, 0.8599], ["Si", 0.0827, 0.0355, 0.9387], ["Si", 0.4317, 0.412, 0.6272], ["O", 0.0735, 0.5921, 0.8401], ["Si", 0.0344, 0.8844, 0.8362], ["O", 0.0256, 0.0118, 0.596], ["Si", 0.0919, 0.3093, 0.7895], ["Si", 0.5565, 0.14, 0.5718], ["N", 0.3894, 0.94, 0.6547], ["O", 0.7215, 0.9289, 0.8126], ["O", 0.6113, 0.9685, 0.7496]]}, "definitions": "The barrier for holes is the channel's valence edge less the insulator's, and that for electrons is the insulator's conduction edge less the channel's. By our own rule, the glass's valence edge passes over one filled level for every 20 anions, which in oxides usually puts it 0.2 to 0.7 eV under the highest, and with nitrogen can put it further. Its conduction edge passes over up to as many empty levels that are spread over fewer than ten atoms.", "run_times": ["r²SCAN and HSE06 on the channel's crystal in our DFT code (8 atoms): 52 s on 16 vCPUs (AMD EPYC).", "melt, quench and vibrations of the glass with PET-MAD, 6 runs (107 atoms): 1,983 to 2,077 s each on 4 vCPUs (AMD EPYC).", "r²SCAN relaxation of the glass in our DFT code, 6 runs (107 atoms): 164 to 730 s each on 16 vCPUs (AMD EPYC, Intel Xeon).", "levels of the glass in our DFT code, once with HSE06 and twice with dielectric-dependent PBE0, 6 runs (107 atoms): 337 to 569 s each on 16 vCPUs (Intel Xeon).", "melt and quench of the insulator on the channel with PET-MAD, 10 runs (268 atoms): 1,039 to 1,784 s each on 16 vCPUs (AMD EPYC).", "r²SCAN relaxation of the stack in our DFT code, 10 runs (268 atoms): 367 to 1,084 s each on 16 vCPUs (AMD EPYC, Intel Xeon)."]}